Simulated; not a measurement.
{"formula": "Y6O", "space_group": "Pnma", "property": "orbital make-up of the electronic states", "method": {"name": "r²SCAN, with Löwdin's projections of the states", "program": "our DFT code", "known_error": "In our tests on 61 crystals, our DFT code and VASP agreed within 0.05 eV on a centre and 1 point on a share nine times in ten, but another choice of orbitals often changes a share by 10 to 60% of itself, and typically moves a centre by 0.1 eV, or by 0.3 for an early metal's d and 0.7 for a metal's p."}, "notes": ["Our DFT code projects the states on free atoms' orbitals, made orthogonal by Löwdin's method, and our own script averages over energy, so counts and shares are approximate.", "A shell's centre is the mean energy of the middle 80% of its filled states, over all its element's atoms, and its marks are the means around their 10% and 90% points. Its count includes its share of the bonds, so a formally empty shell has one too.", "What a shell has below the lowest energy that is counted, as in the 2s bands of N, O and F, is left out, so its count can be short.", "Energies are from the Fermi level, and states are counted down to −12 eV. A shell may have gaps between its marks, so its centre is a mean and needn't be a level. Weight in a distant band can pull a mark far out, and the centre too.", "Densities of states are of both spins, and are converged to about 5%, except beside narrow peaks and in dips. Those at the Fermi level are averaged over about 0.1 eV, so beside a steep edge they take in its tail.", "The rest of the states lies in shells that aren't named, such as most elements' outer s, or in no orbital, as between the atoms. Most metals' empty p shells aren't projected on, so their neighbours' counts and shares take in part of that weight.", "The d shell of Y is wide enough to take in part of the neighbours' states, so its weight in the filled states and at the Fermi level can be too high."], "caution": "The crystal's structure or ground state is in some doubt; see the notes after the results.", "structure": {"cell": {"a": 11.66, "b": 10.769, "c": 6.221}, "sites": [["Y", "4c", 0.0024, 0.25, 0.2279], ["Y", "4c", 0.2599, 0.25, 0.907], ["Y", "8d", -0.0001, 0.5916, 0.2517], ["Y", "8d", 0.2411, 0.5881, 0.9234], ["O", "4c", 0.3755, 0.25, 0.5873]], "relaxed_in": "r²SCAN", "starting_structure": "a calculated one from the Alexandria database"}, "values": {"filled_shells": {"Y 4d": {"electrons_per_atom": 2.0, "centre_eV": -1.03, "lower_mark_eV": -3.6, "upper_mark_eV": -0.2}, "O 2p": {"electrons_per_atom": 4.9, "centre_eV": -5.91, "lower_mark_eV": -6.0, "upper_mark_eV": -5.0}}, "states_at_the_fermi_level_per_eV_per_atom": 0.74, "mean_states_per_eV_per_atom_in_ranges_from_the_fermi_level": {"−1.5 to 0 eV": 1.01, "−0.3 to 0 eV": 0.83, "0 to 0.3 eV": 0.87, "0 to 1.5 eV": 1.12}, "shares_at_the_fermi_level_percent": {"Y 4d": 89, "O 2p": 1, "the rest": 11}, "states_at_the_fermi_level_per_eV_per_atom_of_its_element": {"Y 4d": 0.76, "O 2p": 0.039}}, "ground_state": {"method": "r²SCAN", "program": "our DFT code", "energy_above_hull_meV_per_atom": 67, "magnetic_order": "antiferromagnetic"}, "notes_on_the_results": {"notes": ["Within 1.5 eV of the Fermi level the density of states, per eV and atom and averaged over about 0.1 eV, is highest (1.37) at −0.80 eV. Within 1.5 eV of the Fermi level it is lowest (0.74) at the Fermi level.", "The remaining notes are on the crystal's structure and ground state.", "Only some starts reach its moments, and DFT often gives such a metal moments that the real one lacks, so this one's may not be real."]}, "run_times": {"this_property": ["Our DFT code, r²SCAN single point with density of states (28 atoms, 72 k-points, 396-point k-mesh for the density of states, spin-polarised): 18 min on 16 vCPUs (AMD EPYC)."]}}